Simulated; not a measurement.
{"material": "amorphous SiO₂/largely crystalline HfO₂ with an oxide layer of 75% Dy and 25% Y", "family": "dipole layers between amorphous silica and largely crystalline hafnia", "design": {"dopant": "Y", "codopant": "Dy", "share": 75}, "added_cations_1e14_per_cm2": {"Dy": 5.44, "Y": 1.81}, "method": "Learned potentials made this structure. NEP89 quenched the two films, and PET-MAD relaxed them, and then, with every mass set to 25 u, melted the middle of the stack at 5000 K, held it at 3200 K for 4.5 ps, cooled it to 1400 K in 9 ps and then to 100 K, and relaxed it. r²SCAN in our DFT code at 500 eV (PAW, Γ point, dipole correction) then relaxed it for up to 12 steps, towards 0.12 eV/Å. Atoms tagged 0 stayed where the potentials put them, and those tagged 2 moved as one body. The undoped stacks' and crystalline oxides' values were calculated beforehand in our DFT code, with the same PAW files. A threshold shift is the vacuum step of a blank, which is the same stack with a layer of HfO₂, less this stack's. The learned potential is poor for open 4f shells, so it melted Y in place of Dy, and only the DFT relaxation tells the two apart. There Dy is trivalent, with its 4f electrons held in the core, so their levels are left out of the gap.", "check_against_measurements": "This method missed its check: for six elements, differences between mean shifts were 0.32 V off, where 0.25 was allowed and predicting no change gives 0.44. That supports a large change's direction, and not its size. The other quantities are unchecked. Measured with Dy alone, in other stacks: about −0.25 V from a 1 nm cap, of which an unknown share reached the interface (Van Elshocht et al., Journal of Vacuum Science and Technology B 27, 209, 2009). Measured with Y alone, in other stacks: −0.14 V for 0.1 nm of its oxide, and −0.22 V for 0.7 nm (Zheng et al., IEEE Transactions on Electron Devices, 2022).", "limits": "There is no silicon channel, gate metal or fixed charge, and the layer was put at the interface by hand. The potentials have no explicit long-range electrostatics. PET-MAD's energies favour large dipoles more than r²SCAN's do, so it probably exaggerates differences between layers. The slab's free faces can set its gap. The melt's height is fixed by an assumed volume for each oxide, which the added thickness mostly repeats.", "note": "This is one small glass. Its step scatters from glass to glass by 0.6 to 1.2 V, depending on the layer, so only the mean of many is a prediction. A state's shares are as our DFT code divides it among the atoms, and another division would give other shares.", "caution": "Some of these results are doubtful; see the notes after them.", "zero_of_the_shifts": "The blank only adds HfO₂ to HfO₂, which should shift nothing, yet its vacuum step lies 0.26 ± 0.05 V from that of the stack with no layer, for an unknown cause. So the zero of these shifts is unsure by about that much, and those from the blank were mostly more negative than the measured ones.", "threshold_shift_of_all_cells_V": {"mean": -0.321, "standard_error": 0.068, "cells": 128, "mean_from_the_stack_with_no_layer": -0.056}, "r2SCAN": {"vacuum_step_hafnia_less_silica_eV": -2.453, "slab_gap_eV": 0.751, "highest_filled_state_shares": {"Si": 0.06, "O": 0.94, "Hf": 0.0, "Dy": 0.0, "Y": 0.0}, "lowest_empty_state_shares": {"Si": 0.0, "O": 0.41, "Hf": 0.58, "Dy": 0.01, "Y": 0.0}, "threshold_shift_V": 1.08, "largest_force_left_eV_per_angstrom": 0.091, "dopants": {"Dy": {"effective_coordination_number": 5.36, "oxygen_bond_angstrom": 2.263, "share_of_its_oxygens_on_Si": 0.39, "share_of_its_oxygens_on_Hf": 0.48}, "Y": {"effective_coordination_number": 5.44, "oxygen_bond_angstrom": 2.249, "share_of_its_oxygens_on_Si": 0.09, "share_of_its_oxygens_on_Hf": 0.73}}, "Si_O_Si_bridges": 44, "oxygens_on_one_Si": 8, "O_O_bonds": 0}, "structure_from_the_learned_potentials": {"cell_angstrom": [10.5, 10.5, 29.0], "elements": "Si Si Si O Si O Si O O O O Si Si Si Si O O Si O Si Si O O Si O Si O O Si O O Si O Si O Si Si O Si Si Si O O O O O O O O Si O O O O Si O O O O O O O O O O O O O O O O O O Hf Hf O O O O O O O O O Hf O O O O O O O O Hf O O O Hf O Hf O O Hf O Hf Hf Hf O O O Hf O O Hf Hf O O Hf O O Hf Hf O O O Hf Hf O O Hf Hf O Hf O O O O Hf Hf O O Hf O O Dy O O O Dy O O O Y Y O O O Dy O Dy O Dy O Dy", "tags": "10111100011101110101110110100110100001000111000001010100100100000101011121111211211122212221211122121122112222222211222211212111121121211212122111111111111111111111", "positions_angstrom": [[2.853, 5.919, 11.482], [4.583, 10.281, 6.169], [5.861, 6.68, 11.363], [0.182, 0.445, 11.272], [8.991, 9.86, 13.584], [8.32, 4.023, 10.137], [7.96, 3.932, 8.555], [3.571, 0.845, 5.411], [2.392, 4.998, 7.673], [3.2, 2.991, 14.225], [5.842, 6.891, 9.762], [6.608, 8.029, 14.007], [2.43, 1.911, 5.928], [2.267, 3.207, 12.914], [3.034, 0.545, 11.505], [0.065, 8.49, 10.404], [4.439, 0.126, 7.772], [9.669, 3.666, 13.187], [9.932, 1.533, 7.428], [8.38, 5.286, 11.127], [9.206, 1.078, 11.369], [2.696, 4.344, 11.842], [4.771, 2.489, 8.95], [0.583, 9.425, 11.588], [4.373, 6.375, 11.956], [3.667, 1.329, 8.574], [2.949, 6.303, 9.911], [2.744, 3.464, 5.5], [8.448, 7.494, 6.726], [8.092, 8.674, 14.137], [9.313, 2.466, 12.165], [3.612, 7.319, 6.456], [2.21, 1.785, 12.168], [7.721, 10.218, 5.988], [0.664, 5.128, 5.808], [2.115, 6.365, 8.505], [6.062, 6.389, 8.195], [8.31, 0.075, 12.299], [2.249, 4.91, 6.048], [8.604, 1.15, 8.281], [9.87, 1.815, 5.824], [0.788, 3.686, 13.509], [10.438, 9.144, 13.096], [8.794, 6.624, 10.326], [9.361, 3.34, 5.486], [0.924, 1.578, 5.359], [7.606, 2.42, 8.096], [9.434, 7.773, 8.004], [8.337, 8.736, 5.686], [9.959, 7.318, 9.443], [4.711, 6.505, 7.335], [4.341, 0.226, 12.38], [7.852, 10.403, 7.6], [0.949, 1.878, 16.217], [9.651, 4.77, 6.23], [9.295, 4.494, 7.803], [0.622, 6.284, 9.112], [6.132, 10.405, 5.642], [3.072, 6.178, 5.4], [6.176, 7.956, 12.371], [4.128, 8.732, 5.87], [7.008, 7.414, 7.42], [8.808, 6.131, 5.896], [6.715, 4.896, 8.184], [2.352, 7.602, 7.466], [9.405, 0.428, 14.711], [8.712, 0.802, 5.244], [2.196, 9.573, 11.786], [2.51, 1.845, 7.555], [8.698, 1.012, 9.872], [5.473, 9.038, 14.582], [9.401, 5.051, 12.365], [8.697, 1.581, 23.682], [3.158, 6.826, 19.652], [8.37, 10.362, 19.554], [7.099, 6.803, 17.908], [2.018, 1.515, 19.8], [8.666, 3.332, 21.728], [9.805, 5.043, 20.006], [9.843, 6.876, 18.157], [1.012, 8.567, 23.756], [4.59, 8.543, 20.132], [7.031, 4.065, 17.121], [2.057, 5.145, 19.665], [4.821, 5.07, 22.212], [8.7, 8.574, 23.692], [8.664, 10.321, 21.736], [2.143, 4.981, 16.239], [5.941, 3.323, 21.916], [3.451, 1.574, 23.694], [8.669, 6.832, 21.726], [2.974, 9.902, 14.752], [0.696, 6.826, 21.926], [3.155, 3.349, 19.636], [4.51, 1.52, 19.931], [9.749, 10.398, 17.993], [3.452, 8.565, 23.682], [7.41, 6.823, 23.308], [4.544, 6.876, 18.044], [10.076, 5.078, 22.213], [9.573, 3.016, 17.895], [1.786, 10.268, 17.86], [7.405, 3.327, 23.308], [3.417, 6.803, 21.734], [8.501, 6.737, 19.632], [3.194, 10.312, 19.59], [10.077, 8.573, 22.225], [3.411, 10.326, 21.737], [3.412, 3.314, 21.728], [3.45, 5.061, 23.688], [10.077, 1.575, 22.22], [1.01, 1.576, 23.75], [1.007, 5.076, 23.746], [7.408, 10.325, 23.316], [5.944, 8.476, 18.573], [4.336, 3.594, 17.951], [0.689, 3.325, 21.93], [2.161, 10.321, 23.326], [6.261, 8.571, 23.74], [0.69, 10.323, 21.942], [8.531, 3.336, 19.614], [5.759, 5.114, 18.342], [6.256, 5.074, 23.737], [1.912, 7.021, 17.953], [8.697, 5.082, 23.679], [0.79, 5.277, 17.828], [2.66, 3.024, 16.259], [1.684, 3.306, 18.127], [7.01, 10.075, 18.036], [2.16, 6.817, 23.319], [0.525, 8.601, 18.351], [2.025, 8.607, 19.824], [4.82, 1.575, 22.218], [7.341, 8.487, 19.982], [6.258, 1.58, 23.741], [7.343, 1.742, 19.333], [7.252, 4.975, 19.712], [4.828, 8.569, 22.215], [0.569, 1.532, 18.379], [5.936, 10.324, 21.932], [9.814, 8.652, 20.027], [2.161, 3.321, 23.317], [5.942, 6.82, 21.917], [4.572, 5.084, 20.074], [8.517, 2.103, 16.02], [3.9, 1.508, 16.403], [6.9, 5.515, 11.739], [10.209, 5.533, 16.056], [4.796, 0.78, 14.565], [6.708, 6.613, 14.712], [1.913, 6.812, 12.442], [4.422, 9.805, 17.953], [0.991, 10.376, 15.378], [5.624, 1.408, 17.834], [6.555, 1.391, 15.763], [9.808, 1.566, 20.076], [3.013, 0.643, 9.919], [8.076, 5.637, 16.02], [3.227, 7.149, 14.805], [3.703, 8.422, 13.155], [0.9, 8.368, 16.101], [1.26, 6.337, 14.694], [8.778, 3.657, 14.527], [3.237, 8.357, 16.501]]}, "structure_after_r2SCAN": {"cell_angstrom": [10.5, 10.5, 29.0], "elements": "Si Si Si O Si O Si O O O O Si Si Si Si O O Si O Si Si O O Si O Si O O Si O O Si O Si O Si Si O Si Si Si O O O O O O O O Si O O O O Si O O O O O O O O O O O O O O O O O O Hf Hf O O O O O O O O O Hf O O O O O O O O Hf O O O Hf O Hf O O Hf O Hf Hf Hf O O O Hf O O Hf Hf O O Hf O O Hf Hf O O O Hf Hf O O Hf Hf O Hf O O O O Hf Hf O O Hf O O Dy O O O Dy O O O Y Y O O O Dy O Dy O Dy O Dy", "tags": "10111100011101110101110110100110100001000111000001010100100100000101011121111211211122212221211122121122112222222211222211212111121121211212122111111111111111111111", "positions_angstrom": [[2.957, 5.788, 11.384], [4.583, 10.281, 6.169], [5.953, 6.562, 11.339], [0.264, 0.396, 11.281], [9.091, 9.746, 13.506], [8.39, 3.997, 10.121], [7.96, 3.932, 8.555], [3.571, 0.845, 5.411], [2.392, 4.998, 7.673], [3.437, 2.944, 14.047], [5.908, 6.876, 9.768], [6.703, 7.902, 13.972], [2.43, 1.911, 5.928], [2.433, 3.09, 12.782], [3.143, 0.405, 11.39], [0.113, 8.496, 10.315], [4.439, 0.126, 7.772], [9.849, 3.587, 13.077], [9.932, 1.533, 7.428], [8.489, 5.249, 11.109], [9.28, 1.007, 11.33], [2.783, 4.204, 11.666], [4.771, 2.489, 8.95], [0.669, 9.365, 11.517], [4.477, 6.184, 11.889], [3.667, 1.329, 8.574], [3.013, 6.309, 9.862], [2.744, 3.464, 5.5], [8.448, 7.494, 6.726], [8.182, 8.569, 14.064], [9.398, 2.409, 12.089], [3.612, 7.319, 6.456], [2.37, 1.617, 12.162], [7.721, 10.218, 5.988], [0.664, 5.128, 5.808], [2.115, 6.365, 8.505], [6.062, 6.389, 8.195], [8.384, -0.003, 12.26], [2.249, 4.91, 6.048], [8.604, 1.15, 8.281], [9.87, 1.815, 5.824], [0.957, 3.557, 13.392], [10.52, 9.014, 13.009], [8.843, 6.623, 10.347], [9.361, 3.34, 5.486], [0.924, 1.578, 5.359], [7.606, 2.42, 8.096], [9.434, 7.773, 8.004], [8.337, 8.736, 5.686], [9.98, 7.302, 9.419], [4.711, 6.505, 7.335], [4.488, 0.023, 12.182], [7.852, 10.403, 7.6], [1.297, 1.689, 16.012], [9.651, 4.77, 6.23], [9.295, 4.494, 7.803], [0.636, 6.252, 9.13], [6.132, 10.405, 5.642], [3.072, 6.178, 5.4], [6.209, 7.85, 12.358], [4.128, 8.732, 5.87], [7.008, 7.414, 7.42], [8.808, 6.131, 5.896], [6.715, 4.896, 8.184], [2.352, 7.602, 7.466], [9.576, 0.301, 14.615], [8.712, 0.802, 5.244], [2.276, 9.455, 11.718], [2.51, 1.845, 7.555], [8.749, 0.952, 9.856], [5.579, 8.901, 14.584], [9.559, 4.996, 12.31], [9.033, 1.366, 23.412], [3.494, 6.644, 19.372], [8.712, 10.147, 19.272], [7.438, 6.566, 17.666], [2.347, 1.315, 19.555], [9.003, 3.117, 21.458], [10.139, 4.814, 19.732], [10.19, 6.699, 17.979], [1.349, 8.352, 23.486], [4.937, 8.325, 19.866], [7.325, 3.819, 16.884], [2.398, 4.968, 19.431], [5.158, 4.854, 21.942], [9.037, 8.358, 23.422], [9.0, 10.106, 21.466], [2.374, 4.805, 16.039], [6.278, 3.108, 21.646], [3.788, 1.359, 23.424], [9.006, 6.616, 21.457], [3.161, 9.768, 14.536], [1.033, 6.611, 21.657], [3.468, 3.157, 19.382], [4.841, 1.328, 19.671], [10.09, 10.197, 17.728], [3.789, 8.35, 23.412], [7.747, 6.608, 23.038], [4.884, 6.671, 17.78], [10.413, 4.862, 21.944], [9.894, 2.821, 17.652], [2.134, 10.065, 17.633], [7.742, 3.112, 23.038], [3.754, 6.588, 21.464], [8.809, 6.514, 19.376], [3.519, 10.118, 19.34], [10.413, 8.357, 21.955], [3.748, 10.111, 21.468], [3.749, 3.099, 21.458], [3.787, 4.845, 23.418], [10.414, 1.36, 21.95], [1.347, 1.36, 23.481], [1.344, 4.86, 23.476], [7.745, 10.11, 23.046], [6.287, 8.262, 18.3], [4.606, 3.418, 17.667], [1.026, 3.11, 21.66], [2.498, 10.106, 23.056], [6.598, 8.355, 23.47], [1.027, 10.107, 21.672], [8.846, 3.117, 19.356], [6.065, 4.905, 18.083], [6.592, 4.859, 23.468], [2.245, 6.846, 17.701], [9.034, 4.866, 23.409], [1.08, 5.092, 17.625], [2.982, 2.878, 16.064], [1.974, 3.125, 17.932], [7.361, 9.849, 17.757], [2.497, 6.602, 23.049], [0.863, 8.406, 18.115], [2.365, 8.408, 19.594], [5.157, 1.359, 21.948], [7.67, 8.27, 19.713], [6.595, 1.365, 23.471], [7.676, 1.526, 19.019], [7.573, 4.751, 19.451], [5.165, 8.354, 21.946], [0.904, 1.337, 18.126], [6.273, 10.109, 21.662], [10.145, 8.487, 19.782], [2.497, 3.106, 23.047], [6.279, 6.604, 21.648], [4.913, 4.859, 19.809], [8.714, 1.967, 15.873], [4.171, 1.308, 16.174], [7.024, 5.448, 11.759], [10.444, 5.395, 15.89], [5.016, 0.642, 14.314], [6.831, 6.478, 14.645], [2.037, 6.682, 12.365], [4.77, 9.625, 17.733], [1.181, 10.207, 15.154], [5.913, 1.16, 17.566], [6.791, 1.194, 15.507], [10.131, 1.352, 19.817], [2.955, 0.516, 9.833], [8.318, 5.416, 15.75], [3.485, 6.996, 14.63], [3.842, 8.291, 12.958], [1.174, 8.199, 15.89], [1.494, 6.243, 14.568], [8.96, 3.552, 14.419], [3.552, 8.291, 16.247]]}, "notes_on_the_results": {"known_limit": "Where our DFT code holds a lanthanide's 4f shell in the core, it uses pslibrary's PAW files with an added f projector. That projector was set by agreement with VASP, so a repeat in VASP isn't wholly independent. "}, "run_times": ["melt and quench of 2 cells with the learned potential PET-MAD, 64 runs (164 atoms): 2,912 to 4,964 s each on 4 vCPUs (AMD EPYC, Intel Xeon).", "r²SCAN relaxation in our DFT code, 128 runs (164 atoms): 131 to 1,145 s each on 16 vCPUs (AMD EPYC, Intel Xeon).", "HSE06 single point in our DFT code, 4 runs (164 atoms): 548 to 1,209 s each on 16 vCPUs (AMD EPYC, Intel Xeon)."]}